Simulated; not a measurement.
{"formula": "GdYRh2Ga", "space_group": "Imm2", "property": "relaxed structure and formation energy", "method": {"name": "r²SCAN", "program": "dft", "known_error": "On alloys and other crystals with few anions or none in our tests, it missed measured formation enthalpies by 0.05 eV per atom and volumes by 1.5% on average."}, "notes": ["A learned potential took the relaxation's first steps, and DFT finished it. No distortion of lower symmetry was looked for, except any that an order of spins or orbitals brings, so the crystal may be unstable against one.", "The hull is built from a list of measured and predicted phases of these elements, in the same method. Most of those were relaxed by a learned potential and then loosely by DFT, which in a few left the potential's cell as it was.", "In our tests the cohesive energies of 22 transition metals missed by 0.4 eV per atom on average, and a compound carries its elements' errors in proportion.", "The states at the Fermi level are averaged over about 0.1 eV.", "Our list of phases has no other structure of this formula, so none was compared.", "r²SCAN can choose the wrong magnetic order in a metal."], "caution": "Some of these results are doubtful; see the notes after them.", "values": {"formation_energy_eV_per_atom": -0.892, "energy_above_hull_meV_per_atom": 0, "cohesive_energy_eV_per_atom": 5.26, "band_gap_eV": 0.0, "states_at_fermi_level_per_eV_per_atom": 0.48, "unenhanced_sommerfeld_coefficient_mJ_per_K2_per_mol_of_atoms": 1.13, "density_g_per_cm3": 8.62, "volume_Å3_per_atom": 20.1, "magnetic_order": "antiferromagnetic", "kind_of_order_is_decided_in_this_method": false, "net_moment_μB_per_formula_unit": 0.0, "dimensions_of_bonding": 3, "is_polar": true, "nearest_neighbours_Å": {"Rh–Ga": 2.56, "Gd–Rh": 2.9, "Y–Rh": 2.91}, "neighbours": {"Gd": "6 Rh (2 at 2.90 and 4 at 3.02 Å), 4 Ga (2 at 3.25 and 2 at 3.35 Å) and 5 Y (1 at 3.35 and 4 at 3.66 Å)", "Y": "6 Rh (2 at 2.91 and 4 at 3.01 Å), 4 Ga (2 at 3.25 and 2 at 3.35 Å) and 5 Gd (1 at 3.35 and 4 at 3.66 Å)", "Rh": "2 Ga at 2.56 Å (109° apart), 2 Rh at 2.82 and 2.98 Å, 3 Gd (1 at 2.90 and 2 at 3.02 Å) and 3 Y (1 at 2.91 and 2 at 3.01 Å)", "Ga": "4 Rh at 2.56 Å, 4 Y (2 at 3.25 and 2 at 3.35 Å) and 4 Gd (2 at 3.25 and 2 at 3.35 Å) [icosahedron]"}, "lowest_mixture_of_other_formulas": [{"formula": "Gd2Rh2Ga", "space_group": "Immm", "share_of_atoms": 0.5, "formation_energy_eV_per_atom": -0.861, "structure_is_from": "Alexandria"}, {"formula": "Y2Rh2Ga", "space_group": "Immm", "share_of_atoms": 0.5, "formation_energy_eV_per_atom": -0.923, "structure_is_by_analogy": true}], "energy_above_that_mixture_meV_per_atom": 0}, "structure": {"cell": {"a": 4.148, "b": 5.806, "c": 8.345}, "sites": [["Gd", "2a", 0, 0, 0], ["Y", "2a", 0, 0, 0.4015], ["Rh", "4d", 0, 0.257, 0.7014], ["Ga", "2b", 0, 0.5, 0.2006]], "relaxed_in": "r²SCAN", "before_relaxation": {"source": "a calculated one from the Open Quantum Materials Database", "space_group": "Imm2", "cell": {"a": 4.177, "b": 5.829, "c": 8.402}, "sites": [["Gd", "2a", 0, 0, 0], ["Y", "2a", 0, 0, 0.4026], ["Rh", "4d", 0, 0.2598, 0.7013], ["Ga", "2b", 0, 0.5, 0.201]]}}, "notes_on_the_results": {"notes": ["The formation energy is relative to ferromagnetic hcp Gd, hcp Y (ferromagnetic in r²SCAN, unlike the real metal; the moments lower it by about 40 meV per atom), fcc Rh and α-Ga.", "The magnetic order is undecided, since the lowest states are too close to rank with confidence."]}, "run_times": {"relaxation_and_ground_state": ["The learned potential PET-OMat, first guess at the structure, which DFT may not use (5 atoms): 7 s on 4 vCPUs (AMD EPYC).", "r²SCAN single point, 4 runs (5 atoms, spin-polarised): from 44 s (96 k-points) to 2.8 min (864 k-points) on 4 vCPUs, summing to 6.9 min.", "r²SCAN single point, 6 runs (spin-polarised): from 27 s (10 atoms, 288 k-points, light settings) to 2.5 min (10 atoms, 432 k-points) on 16 vCPUs, summing to 6.2 min.", "r²SCAN relaxation (5 atoms, 576 k-points, spin-polarised, 6 steps): 60 s on 16 vCPUs (AMD EPYC).", "r²SCAN single point with band energies (10 atoms, 432 k-points, bands at 294 k-points, spin-polarised): 3.4 min on 16 vCPUs (AMD EPYC).", "Together these used 3.3 vCPU-hours."]}}